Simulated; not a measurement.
{"formula": "Ra2YbSbO6", "space_group": "Fm-3m", "property": "orbital make-up of the electronic states", "method": {"name": "r²SCAN, with Löwdin's projections of the states", "program": "our DFT code", "known_error": "In our tests on 61 crystals, our DFT code and VASP agreed within 0.05 eV on a centre and 1 point on a share nine times in ten, but another choice of orbitals often changes a share by 10 to 60% of itself, and typically moves a centre by 0.1 eV, or by 0.3 for an early metal's d and 0.7 for a metal's p."}, "notes": ["Our DFT code projects the states on free atoms' orbitals, made orthogonal by Löwdin's method, and our own script averages over energy, so counts and shares are approximate.", "A shell's centre is the mean energy of the middle 80% of its filled states, over all its element's atoms, and its marks are the means around their 10% and 90% points. Its count includes its share of the bonds, so a formally empty shell has one too.", "What a shell has below the lowest energy that is counted, as in the 2s bands of N, O and F, is left out, so its count can be short.", "Energies are from the valence-band top, and states are counted down to −12 eV, or −17 for Sb 5s. A shell may have gaps between its marks, so its centre is a mean and needn't be a level. Weight in a distant band can pull a mark far out, and the centre too.", "The shares of the highest filled and the lowest empty state are means over any states that are degenerate with them. Those within 0.3 eV can differ, since a flatter band nearby can outweigh that state.", "The rest of the states lies in shells that aren't named, such as most elements' outer s, or in no orbital, as between the atoms. Most metals' empty p shells aren't projected on, so their neighbours' counts and shares take in part of that weight.", "The empty d shell of Ra is projected on for the shares, and not for the counts.", "The d shells of Ra and Yb are wide enough to take in part of the neighbours' states, so their weight in the filled states can be too high.", "These states are calculated without spin–orbit coupling, which would split Sb 5p and Yb 4f.", "The remaining notes are on the crystal's structure and ground state.", "Nearly all the compounds of Ra from which the hull is built are copies of like elements' compounds, so a missing competing phase is likelier than usual.", "r²SCAN binds trivalent Yb too weakly, by about 0.6 eV for each Yb atom beyond its usual error, and divalent YbCl₂ by 0.4, in our tests against measurement. It also puts Yb's filled 4f levels too high, which narrows the gap of a compound of divalent Yb or closes it.", "Beside the open 4f shell of trivalent Ce, Eu or Yb, the gap in r²SCAN usually opens at the 4f levels, and was 4 to 8 times too narrow in our tests on five oxides.", "r²SCAN can choose the wrong magnetic order, or give one to a crystal that really has none."], "caution": "The crystal's structure or ground state is in some doubt; see the notes after the results.", "values": {"filled_shells": {"Yb 5d": {"electrons_per_atom": 1.4, "centre_eV": -3.06, "lower_mark_eV": -8.6, "upper_mark_eV": -1.4}, "Yb 4f": {"electrons_per_atom": 13.0, "centre_eV": -1.37, "lower_mark_eV": -2.4, "upper_mark_eV": -0.3}, "Sb 5s": {"electrons_per_atom": 0.7, "centre_eV": -7.61, "lower_mark_eV": -7.9, "upper_mark_eV": -7.4}, "Sb 5p": {"electrons_per_atom": 1.1, "centre_eV": -4.31, "lower_mark_eV": -5.1, "upper_mark_eV": -3.5}, "O 2p": {"electrons_per_atom": 5.1, "centre_eV": -1.89, "lower_mark_eV": -4.9, "upper_mark_eV": -0.6}}, "shares_within_0.3_eV_of_the_valence_band_top_percent": {"Yb 4f": 66, "O 2p": 31, "Ra 6d": 1, "the rest": 1}, "shares_within_0.3_eV_of_the_conduction_band_bottom_percent": {"Yb 4f": 91, "O 2p": 8, "the rest": 1}, "shares_of_the_highest_filled_state_percent": {"Yb 4f": 54, "O 2p": 44, "the rest": 2}, "shares_of_the_lowest_empty_state_percent": {"Yb 4f": 96, "O 2p": 2, "Sb 5s": 1, "the rest": 1}}, "structure": {"cell": {"a": 8.472}, "sites": [["Ra", "8c", 0.25, 0.25, 0.25], ["Yb", "4a", 0, 0, 0], ["Sb", "4b", 0.5, 0.5, 0.5], ["O", "24e", 0.2628, 0, 0]], "relaxed_in": "r²SCAN", "starting_structure": "a guess, made by putting other elements into another crystal's structure, with its cell estimated from like compounds, by learned potentials and a fit to DFT's volumes"}, "ground_state": {"method": "r²SCAN", "program": "our DFT code", "energy_above_hull_meV_per_atom": 0, "magnetic_order": "antiferromagnetic", "kind_of_order_is_decided_in_this_method": false}, "notes_on_the_results": {"notes": ["The remaining notes are on the crystal's structure and ground state.", "The magnetic order is undecided, since the lowest states are too close to rank with confidence."]}, "run_times": {"this_property": ["Our DFT code, r²SCAN single point with density of states, 2 runs (20 atoms, 6×6×6 k-mesh, 12×12×12 k-mesh for the density of states, spin-polarised): 5.7 to 7.0 min each on 16 vCPUs (Intel Xeon).", "Of these, the runs added for the analysis of the shells (methods run: r²SCAN) used 91 vCPU-minutes.", "Of these, the runs added for the analysis of the band edges (methods run: r²SCAN) used 1.9 vCPU-hours.", "A calculation may also rest on runs that weren't added for it."]}}